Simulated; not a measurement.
{"formula": "MnPt5As", "space_group": "P4/mmm", "property": "orbital make-up of the electronic states", "method": {"name": "r²SCAN, with Löwdin's projections of the states", "program": "our DFT code", "known_error": "In our tests on 61 crystals, our DFT code and VASP agreed within 0.05 eV on a centre and 1 point on a share nine times in ten, but another choice of orbitals often changes a share by 10 to 60% of itself, and typically moves a centre by 0.1 eV, or by 0.3 for an early metal's d and 0.7 for a metal's p."}, "notes": ["Our DFT code projects the states on free atoms' orbitals, made orthogonal by Löwdin's method, and our own script averages over energy, so counts and shares are approximate.", "A shell's centre is the mean energy of the middle 80% of its filled states, over all its element's atoms, and its marks are the means around their 10% and 90% points. Its count includes its share of the bonds, so a formally empty shell has one too.", "Energies are from the Fermi level, and states are counted down to −12 eV, or −17 for As 4s and As 4p. A shell may have gaps between its marks, so its centre is a mean and needn't be a level. Weight in a distant band can pull a mark far out, and the centre too.", "Densities of states are of both spins, and are converged to about 5%, except beside narrow peaks and in dips. Those at the Fermi level are averaged over about 0.1 eV, so beside a steep edge they take in its tail.", "The rest of the states lies in shells that aren't named, such as most elements' outer s, or in no orbital, as between the atoms. Most metals' empty p shells aren't projected on, so their neighbours' counts and shares take in part of that weight.", "These states are calculated without spin–orbit coupling, which would split Pt 5d.", "The remaining notes are on the crystal's structure and ground state.", "r²SCAN can give a metal moments that are too large, or that the real one lacks, and can choose the wrong order."], "values": {"filled_shells": {"Mn 3d": {"electrons_per_atom": 5.4, "centre_eV": -2.81, "lower_mark_eV": -5.0, "upper_mark_eV": -1.0}, "Pt 5d": {"electrons_per_atom": 9.0, "centre_eV": -3.32, "lower_mark_eV": -5.8, "upper_mark_eV": -1.0}, "As 4s": {"electrons_per_atom": 1.6, "centre_eV": -12.66, "lower_mark_eV": -13.7, "upper_mark_eV": -4.4}, "As 4p": {"electrons_per_atom": 3.5, "centre_eV": -5.62, "lower_mark_eV": -7.8, "upper_mark_eV": -1.5}}, "states_at_the_fermi_level_per_eV_per_atom": 0.4, "mean_states_per_eV_per_atom_in_ranges_from_the_fermi_level": {"−1.5 to 0 eV": 0.96, "−0.3 to 0 eV": 0.55, "0 to 0.3 eV": 0.29, "0 to 1.5 eV": 0.31}, "shares_at_the_fermi_level_percent": {"Pt 5d": 69, "As 4p": 8, "Mn 3d": 7, "As 4s": 1, "the rest": 15}, "states_at_the_fermi_level_per_eV_per_atom_of_its_element": {"Mn 3d": 0.19, "Pt 5d": 0.39, "As 4s": 0.037, "As 4p": 0.23}}, "structure": {"cell": {"a": 3.947, "c": 7.104}, "sites": [["Mn", "1a", 0, 0, 0], ["Pt", "1c", 0.5, 0.5, 0], ["Pt", "4i", 0, 0.5, 0.2772], ["As", "1d", 0.5, 0.5, 0.5]], "relaxed_in": "r²SCAN", "starting_structure": "a calculated one, made by putting other elements into a structure from the Materials Project or the Crystallography Open Database and relaxing it with the learned potential PET-OMat"}, "ground_state": {"method": "r²SCAN", "program": "our DFT code", "energy_above_hull_meV_per_atom": 0, "magnetic_order": "ferromagnetic"}, "notes_on_the_results": {"notes": ["Within 1.5 eV of the Fermi level the density of states, per eV and atom and averaged over about 0.1 eV, is highest (1.48) at the lower end of that range. Within 1.5 eV of the Fermi level it is lowest (0.16) at +0.60 eV."]}, "run_times": {"this_property": ["Our DFT code, r²SCAN single point with density of states (7 atoms, 405 k-points, 2,890-point k-mesh for the density of states, spin-polarised): 33 s on 16 vCPUs (AMD EPYC)."]}}